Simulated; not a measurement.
{"formula": "Ca8N4Se", "space_group": "F-43m", "property": "Raman spectrum", "method": {"name": "harmonic modes at Γ, from force constants, Born charges and Raman tensors by perturbation theory in r²SCAN, with Placzek's formula for a powder's areas at 532 nm and 300 K, off resonance", "program": "The DFT code, with our own scripts for the modes, their symmetries and their areas", "known_error": "In our tests on 40 insulators, half of 110 measured Raman lines were met within 1.4%, and nine in ten within 7%; the line of largest area was the one that is measured strongest in 8 of 10 crystals (whose spectra we took from memory), and no efficiency was set against a measured one."}, "notes": ["Strongest means of largest area. Widths aren't calculated, and a narrow line may stand taller.", "Only a few kinds of bond are examined in naming a mode's motion, so it may also stretch others.", "Polar modes are given at their transverse frequencies, with only the Raman area that is scattered within about 15 cm⁻¹ of those. Their longitudinal and oblique waves scatter at other frequencies, and are left out of the lines, the total and the shares.", "Stability away from Γ wasn't calculated."], "caution": "Some of these results are doubtful; see the notes after them.", "values": {"lines_allowed_by_symmetry": 12, "strongest_line_cm-1": 332, "strongest_line_percent_of_area": 34, "strongest_line_efficiency_1e-9_per_cm_per_sr": 7900, "total_efficiency_1e-9_per_cm_per_sr": 23000, "lines": [{"frequency_cm-1": 93, "symmetry": "T2", "area_percent_of_strongest": 39, "kinetic_energy_and_motion": "Se 61%, Ca 36%"}, {"frequency_cm-1": 162, "symmetry": "E", "area_percent_of_strongest": 44, "kinetic_energy_and_motion": "Ca 99%"}, {"frequency_cm-1": 178, "symmetry": "T2", "area_percent_of_strongest": "<1", "kinetic_energy_and_motion": "Ca 97%"}, {"frequency_cm-1": 223, "symmetry": "E", "area_percent_of_strongest": 22, "kinetic_energy_and_motion": "Ca 92%"}, {"frequency_cm-1": 252, "symmetry": "T2", "area_percent_of_strongest": "<1", "kinetic_energy_and_motion": "Ca 93%"}, {"frequency_cm-1": 287, "symmetry": "A1", "area_percent_of_strongest": 15, "kinetic_energy_and_motion": "Ca 100%"}, {"frequency_cm-1": 297, "symmetry": "T2", "area_percent_of_strongest": 19, "kinetic_energy_and_motion": "Ca 82%"}, {"frequency_cm-1": 318, "symmetry": "T2", "area_percent_of_strongest": 3, "kinetic_energy_and_motion": "N 85%, Ca 15%; stretches Ca–N"}, {"frequency_cm-1": 332, "symmetry": "E", "area_percent_of_strongest": 100, "kinetic_energy_and_motion": "N 91%; stretches Ca–N"}, {"frequency_cm-1": 363, "symmetry": "A1", "area_percent_of_strongest": 5, "kinetic_energy_and_motion": "Ca 100%"}, {"frequency_cm-1": 411, "symmetry": "T2", "area_percent_of_strongest": "<1", "kinetic_energy_and_motion": "N 93%; stretches Ca–N"}, {"frequency_cm-1": 482, "symmetry": "A1", "area_percent_of_strongest": 49, "kinetic_energy_and_motion": "N 100%; stretches Ca–N"}], "optical_modes_by_where_symmetry_allows_them": {"Raman": "3A1 + 3E", "Raman and infrared": "6T2", "neither Raman nor infrared": "3T1"}, "mean_electronic_permittivity": 7.85}, "structure": {"cell": {"a": 10.618}, "sites": [["Ca", "16e", 0.1467, 0.1467, 0.1467], ["Ca", "16e", 0.6078, 0.6078, 0.6078], ["N", "16e", 0.3759, 0.3759, 0.3759], ["Se", "4a", 0, 0, 0]], "relaxed_in": "r²SCAN", "starting_structure": "a calculated one from the Alexandria database"}, "ground_state": {"method": "r²SCAN", "program": "dft", "energy_above_hull_meV_per_atom": 82, "magnetic_order": "none"}, "notes_on_the_results": {"notes": ["For the three strongest lines, the sites with at least 15% of the kinetic energy are: N (91%) in the E line at 332 cm⁻¹; N (100%) in the A1 line at 482 cm⁻¹; Ca2 (54%) and Ca1 (46%) in the E line at 162 cm⁻¹. An element's sites are numbered in the structure's order.", "With a least direct gap of only 0.98 eV in r²SCAN, the Raman strengths are rough, and in our test a gap of 1.2 eV gave ZnO the wrong strongest line. They grow fast as a gap narrows, so any error in the gap shows in them, and a laser of 2.33 eV that is near the real gap, or above it, gives other strengths, by resonance.", "The remaining notes are on the crystal's structure and ground state.", "At its size, the gap in r²SCAN is typically 20 to 40% too narrow, by our tests, and can be under half the real one."]}, "run_times": {"this_property": ["r²SCAN DFPT Γ-point phonons, permittivity and Born charges with their ground state (13 atoms, 4×4×4 k-mesh, further k-points of its own for the field's response): 37 s on 16 vCPUs (Intel Xeon).", "r²SCAN DFPT Raman tensors and χ⁽²⁾ with their ground state (13 atoms, 3×3×3 k-mesh, 5×5×5 k-mesh for the density and further k-points of its own for the field's response): 1.9 min on 16 vCPUs (Intel Xeon).", "Together these used 41 vCPU-minutes."]}}